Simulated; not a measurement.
{"formula": "As2SeS2", "space_group": "P2_1/c", "property": "point defect", "of": {"defect": "N on Se's site"}, "method": {"name": "r²SCAN+rVV10 supercell at one k-point, searched from several starting structures in PBEsol, corrected for its size, and set against HSE06's band edges", "program": "VASP 6.6.1, with our DFT code for the band edges and the permittivity, and pydefect 0.10.1 for the correction", "known_error": "Twenty-four acceptors' levels were 0.26 eV from measured ones on average, and mostly too deep; formation energies were 0.5 eV off for Schottky and Frenkel pairs, nearly all in halides, and a like calculation of neutral oxygen vacancies was 0.8 eV off."}, "notes": ["Charges from +1 to −1 were calculated, in a supercell of 60 atoms whose images lie 9.5 Å apart. There, at one mean-value k-point, away from Γ, VASP relaxed nine defect structures with PBEsol, and then, with r²SCAN+rVV10, the best at each charge that the defect held. A relaxation stops, often at its first step in the second functional, once it is predicted to gain under 4 meV more in the first or 8 meV in the second, and that gain is counted. One that runs out of steps may have up to 50 meV left. The size correction (after Kumagai and Oba) uses a static permittivity of 7.8 to 15.4 by axis.", "N₂ is taken as no richer than at 1000 K and 1 bar, and all else is at 0 K.", "The remaining notes are on the crystal's structure and ground state.", "The gap in r²SCAN+rVV10 is typically 20 to 30% too narrow, by our tests."], "caution": "Some of these results are doubtful; see the notes after them.", "values": {"host_band_gap_eV": 1.79, "stable_charges": [1, 0, -1], "transition_levels": [{"charges": "+1/0", "above_valence_band_eV": 0.22, "below_conduction_band_eV": 1.58}, {"charges": "0/-1", "above_valence_band_eV": 0.62, "below_conduction_band_eV": 1.18}], "formation_energy_with_fermi_level_at_valence_band_top_eV": {"+1": 3.0, "0": 3.22, "-1": 3.83}, "formation_energy_with_fermi_level_in_mid_gap_eV": 2.94, "growth_for_these_energies": {"favours_the_defect": "most", "chemical_potentials_from_elements_at_0_K_eV": {"N": -1.03, "Se": -0.16}, "in_equilibrium_with": ["the phases into which the crystal would decompose, in its place", "N₂ gas at 1000 K and 1 bar", "solid As₂S₃ from the Materials Project", "solid As₂Se₂S from our own calculations", "solid As₄S₄ from the Materials Project"]}, "unpaired_electrons": {"+1": 0, "0": 1, "-1": 0}}, "structure": {"cell": {"a": 4.483, "b": 9.459, "c": 11.922, "beta": 107.48}, "sites": [["As", "4e", 0.053, 0.1288, 0.2786], ["As", "4e", 0.288, 0.673, 0.9832], ["Se", "4e", 0.1803, 0.0825, 0.6633], ["S", "4e", 0.0603, 0.7044, 0.5987], ["S", "4e", 0.3688, 0.6313, 0.3831]], "relaxed_in": "r²SCAN+rVV10", "starting_structure": "a calculated one from the Materials Project"}, "ground_state": {"method": "r²SCAN+rVV10", "program": "our DFT code", "energy_above_hull_meV_per_atom": 20, "magnetic_order": "none"}, "notes_on_the_results": {"notes": ["Aligned by the mean electrostatic potential, HSE06's valence-band top lies 0.31 eV below r²SCAN+rVV10's, and its conduction-band bottom 0.25 eV above r²SCAN+rVV10's, whose gap is 1.23 eV with the supercell's settings. Unless it is said below, a deep level stays put while those edges move, so its depth changes by that edge's shift.", "At a charge of −1, it has 2 As at 1.82 Å, where Se had 2 As at 2.45 Å, and lies 0.7 Å off the site. At a charge of 0, with one unpaired electron and 31% of the atoms' spin on one N, it has 2 As at 1.81 Å, where Se had 2 As at 2.45 Å, and lies 0.8 Å off the site. At a charge of +1, it has 2 As at 1.74 to 1.85 Å, where Se had 2 As at 2.45 Å, and lies 1.0 Å off the site, and one S atom has moved 1.2 Å off its site, and two S have formed a bond of 2.06 Å.", "These energies put the crystal 12 meV per atom above its competing phases of other formulas, which is within the functional's error, so it is taken as level with them, which narrows the chemical potentials' range or fixes them.", "The following capture's numbers are only for information, and aren't settled, since its level may in truth be shallow. At a charge of 0 the defect can capture an electron from the conduction-band bottom, which frees 1.18 eV. The atoms then move, by 2.7 amu^½ Å in mass-weighted distance, and give 0.23 eV to phonons, so the emission peaks at 0.94 eV. Of that relaxation, 0.06 eV is the correction for the cell's size, mostly for the ions' polarisation beyond it. The motion and its forces are only those within the cell. By the forces that set off that motion, the phonons' mean energy is 35 meV, and so the Huang–Rhys factor is 6.6. That makes the band 0.21 eV wide at half its height in the cold, and 0.28 eV at 300 K. The two states' parabolas cross 0.95 eV up, which is the classical barrier to capture without light. Any error in HSE06's gap passes into these energies.", "The level (+1/0) lies inside r²SCAN's own valence band, and would leave the gap if it moved with that edge to HSE06's. The depth of the level (0/−1) is nearly all the valence-band top's move to HSE06's and the size correction, so it may in truth be shallow. Only the nearest neighbours are listed, so longer bonds may be left out.", "The remaining notes are on the crystal's structure and ground state.", "The crystal's relaxation moved far from the starting structure.", "The crystal lies 20 meV per atom above another structure of this formula, one from our own calculations in space group P2_1/c too but with its atoms arranged differently."]}, "run_times": {"this_property": ["Our DFT code, r²SCAN single point (20 atoms, 20 k-points): 13 s on 4 vCPUs (AMD EPYC).", "Our DFT code, r²SCAN single point (20 atoms, 84 k-points): 14 s on 16 vCPUs (AMD EPYC).", "Our DFT code, r²SCAN single point with band energies, 2 runs (20 atoms, 20 k-points): 9 s (bands at 19 k-points) and 15 s (bands at 63 k-points) on 16 vCPUs (AMD EPYC).", "Our DFT code, HSE06 single point with band energies (20 atoms, 45 k-points, bands at 2 k-points): 3.9 min on 32 vCPUs (AMD EPYC).", "Our DFT code, r²SCAN single point with band energies (20 atoms, 48 k-points, bands at 4 k-points): 9 s on 16 vCPUs (AMD EPYC).", "Our DFT code, r²SCAN DFPT Γ-point phonons, permittivity and Born charges with their ground state (20 atoms, 48 k-points, further k-points of its own for the field's response): 2.5 min on 16 vCPUs (AMD EPYC).", "pydefect, finite-size charge corrections, 13 runs: 2 to 5 s each on 4 vCPUs (AMD EPYC), summing to 40 s.", "Its runs, timed or not, include those on the perfect crystal, and any on an element, but not those behind its hull of competing phases."]}}